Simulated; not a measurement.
{"formula": "Sc2PS", "space_group": "R-3m", "property": "plasma frequency and Fermi velocity", "method": {"name": "r²SCAN", "program": "The DFT code and BoltzTraP2 26.3.1", "known_error": "In our tests on 28 metals, its plasma frequencies missed the measured ones by 13% in the median and were mostly too high, most of all in the magnets Fe and FeSn, at 1.7 and 2.6 times the measured."}, "notes": ["BoltzTraP2 interpolated the bands from 2128 irreducible k-points. The sums over the Fermi surface are at 300 K, without spin–orbit coupling. The plasma frequency is Drude's, unscreened. All electrons are taken to have one mean free path λ, which isn't calculated. Correlations that make electrons heavier are left out."], "structure": {"cell": {"a": 3.72, "c": 18.327}, "sites": [["Sc", "6c", 0, 0, 0.2533], ["P", "3a", 0, 0, 0], ["S", "3b", 0, 0, 0.5]], "relaxed_in": "r²SCAN", "starting_structure": "a calculated one from the Alexandria database"}, "values": {"plasma_frequency_eV": 5.02, "rms_fermi_velocity_1e5_m_per_s": 6.95, "resistivity_times_mean_free_path_1e-16_ohm_m2": 14.0, "lowest_plasma_frequency_eV": 4.65, "highest_plasma_frequency_eV": 5.2, "resistivity_times_mean_free_path_along_best_axis_1e-16_ohm_m2": 13.3, "resistivity_times_mean_free_path_along_worst_axis_1e-16_ohm_m2": 15.7}, "ground_state": {"method": "r²SCAN", "program": "dft", "energy_above_hull_meV_per_atom": 0, "magnetic_order": "none"}, "notes_on_the_results": {"notes": ["The plasma frequency is 5.20 eV in the ab plane and 4.65 along c, with a root mean square of 5.02. On their own k-mesh, these sums have 0.37 states per eV and atom at the Fermi level.", "The resistivity times λ is 13.3 × 10⁻¹⁶ Ω m² in the ab plane and 15.7 along c, with a harmonic mean of 14.0."]}, "run_times": {"this_property": ["r²SCAN single point with band energies, 6 runs (4 atoms, 784 k-points): from 8 s (bands at 132 k-points) to 16 s (bands at 728 k-points) on 4 vCPUs (AMD EPYC), summing to 73 s.", "r²SCAN single point with band energies (4 atoms, 784 k-points, bands at 2,128 k-points): 12 s on 16 vCPUs (AMD EPYC).", "BoltzTraP2, band interpolation and Boltzmann transport, 4 runs (4 atoms, 3 bands): from 8 s (132 irreducible k-points) to 27 s (2,128 irreducible k-points) on 4 vCPUs (Intel Xeon), summing to 51 s.", "Together these used 11 vCPU-minutes."]}}